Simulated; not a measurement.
{"formula": "Li4Au2InAl", "space_group": "P-4m2", "property": "plasma frequency and Fermi velocity", "method": {"name": "r²SCAN", "program": "The DFT code and BoltzTraP2 26.3.1", "known_error": "In our tests on 28 metals, its plasma frequencies missed the measured ones by 13% in the median and were mostly too high, most of all in the magnets Fe and FeSn, at 1.7 and 2.6 times the measured."}, "notes": ["BoltzTraP2 interpolated the bands from 390 irreducible k-points. The sums over the Fermi surface are at 300 K, without spin–orbit coupling. The plasma frequency is Drude's, unscreened. All electrons are taken to have one mean free path λ, which isn't calculated. Correlations that make electrons heavier are left out."], "structure": {"cell": {"a": 4.423, "c": 6.479}, "sites": [["Li", "1a", 0, 0, 0], ["Li", "1c", 0.5, 0.5, 0.5], ["Li", "2g", 0, 0.5, 0.264], ["Au", "2g", 0, 0.5, 0.7242], ["In", "1b", 0.5, 0.5, 0], ["Al", "1d", 0, 0, 0.5]], "relaxed_in": "r²SCAN", "starting_structure": "a calculated one from the Open Quantum Materials Database"}, "values": {"plasma_frequency_eV": 7.12, "rms_fermi_velocity_1e5_m_per_s": 10.3, "resistivity_times_mean_free_path_1e-16_ohm_m2": 10.3, "lowest_plasma_frequency_eV": 6.97, "highest_plasma_frequency_eV": 7.19, "resistivity_times_mean_free_path_along_best_axis_1e-16_ohm_m2": 10.1, "resistivity_times_mean_free_path_along_worst_axis_1e-16_ohm_m2": 10.9}, "ground_state": {"method": "r²SCAN", "program": "dft", "energy_above_hull_meV_per_atom": 0, "magnetic_order": "none"}, "notes_on_the_results": {"notes": ["The plasma frequency is 7.19 eV in the ab plane and 6.97 along c, with a root mean square of 7.12. On their own k-mesh, these sums have 0.29 states per eV and atom at the Fermi level.", "The resistivity times λ is 10.1 × 10⁻¹⁶ Ω m² in the ab plane and 10.9 along c, with a harmonic mean of 10.3."]}, "run_times": {"this_property": ["r²SCAN single point with band energies, 2 runs (8 atoms, 384 k-points): 27 s (bands at 72 k-points) and 31 s (bands at 165 k-points) on 4 vCPUs (Intel Xeon).", "r²SCAN single point with band energies, 3 runs (8 atoms, 384 k-points): from 11 s (bands at 320 k-points) to 25 s (bands at 390 k-points) on 16 vCPUs (Intel Xeon), summing to 48 s.", "BoltzTraP2, band interpolation and Boltzmann transport, 3 runs (8 atoms): from 11 s (6 bands, 72 irreducible k-points) to 14 s (5 bands, 165 irreducible k-points) on 4 vCPUs (AMD EPYC), summing to 38 s.", "Together these used 19 vCPU-minutes."]}}